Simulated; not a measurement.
{"formula": "CoFe(PO4)2", "space_group": "P2_1/m", "property": "refractive index and optical absorption", "method": {"name": "r²SCAN+U by independent particles, moved to HSE06's gap, without excitons, local fields, phonons or spin–orbit coupling", "program": "dft", "known_error": "We have no test on magnets, and in our tests on 54 other crystals with direct gaps over 1.2 eV, it missed the refractive index measured below the gap by 3% on average."}, "notes": ["In a magnet one shift for all transitions is crude, and those within an ion's own shell, which colour many such crystals, are missing.", "The onsets share the error of HSE06's gap. In our tests on 44 magnetic insulators of 3d metals, HSE06 missed the measured gap, mostly an edge of absorption, by 0.7 eV on average, and was usually too wide.", "The remaining notes are on the crystal's structure and ground state.", "In our tests on oxides, the gap in r²SCAN with a U missed measured ones by 0.5 eV on average, and was about as often too wide as too narrow.", "r²SCAN+U can choose the wrong magnetic order, or give one to a crystal that really has none."], "values": {"refractive_index_at_long_wavelengths": 1.93, "electronic_permittivity": 3.72, "refractive_index_at_589_nm": 2.04, "refractive_index_at_589_nm_by_polarisation": {"along b": 1.88, "at 29° from a": 1.96, "at 30° from c": 2.27}, "birefringence_at_long_wavelengths": 0.26, "birefringence_at_589_nm": 0.386, "abbe_number": 7.9, "onset_of_direct_absorption_at_1_per_μm_eV": 2.96, "onset_above_band_gap_eV": 0.13, "onset_of_direct_absorption_at_10_per_μm_eV": 3.04, "direct_absorption_at_589_nm_per_μm": 0, "efficiency_of_an_ideal_solar_cell_0.5_μm_thick_by_direct_absorption_percent": 5.3}, "structure": {"cell": {"a": 4.807, "b": 5.821, "c": 9.728, "beta": 91.1}, "sites": [["Co", "2e", 0.0424, 0.25, 0.2274], ["Fe", "2e", 0.4467, 0.25, 0.7289], ["P", "2e", 0.6033, 0.25, 0.4051], ["P", "2e", 0.8929, 0.25, 0.9078], ["O", "2e", 0.2019, 0.25, 0.883], ["O", "2e", 0.2896, 0.25, 0.3759], ["O", "2e", 0.656, 0.25, 0.5587], ["O", "2e", 0.8437, 0.25, 0.0632], ["O", "4f", 0.2604, 0.5449, 0.163], ["O", "4f", 0.2507, 0.544, 0.6671]], "relaxed_in": "r²SCAN+U (U = 2.3 eV on Co and 2.5 eV on Fe)", "starting_structure": "a calculated one from the Materials Project"}, "ground_state": {"method": "r²SCAN+U", "program": "dft", "energy_above_hull_meV_per_atom": 31, "magnetic_order": "antiferromagnetic", "kind_of_order_is_decided_in_this_method": false}, "notes_on_the_results": {"notes": ["Every transition is moved up by 1.24 eV, which makes the least direct gap 2.83 eV, as in HSE06. That is also its band gap.", "The transition across r²SCAN+U's least direct gap is forbidden or nearly so: its Kane energy 2|p|²/m is under 0.01 eV. No transition at that point up to 3.0 eV higher has a mean Kane energy of 1 eV.", "Some polarisation reaches 1 per μm at 2.91 eV, and at 3.02 eV all of them do, a spread of 0.11 eV. The first polarisation lies along b and the last at 43° from a, 90° apart.", "Up to 10 eV, the mean ε₂, smoothed by 0.1 eV, has peaks of 3.2 at 3.2 eV, 3.0 at 4.8 eV, 2.3 at 5.9 eV and 1.1 at 7.5 eV.", "Sunlight (AM1.5G) offers 2.9 mA/cm² above the band gap of 2.83 eV, of which a film 500 nm thick on a mirror, with no reflection at its front, absorbs 2.3. With only the radiative loss of a perfect absorber with that gap, a film's efficiency would be 5.3%."]}, "run_times": {"this_property": ["HSE06 single point with band energies (48 atoms, 18 k-points, bands at 6 k-points, spin-polarised): 65 s on 32 vCPUs (AMD EPYC).", "r²SCAN+U single point with independent-particle optics (48 atoms, 84 k-points, 42-point k-mesh for the optics, 348 bands, k·p interpolation between the k-points, spin-polarised): 2.4 min on 16 vCPUs (AMD EPYC).", "r²SCAN+U single point with independent-particle optics (48 atoms, 84 k-points, 1 k-point for the optics, 104 empty bands, spin-polarised): 1.7 min on 16 vCPUs (AMD EPYC).", "Together these used 1.7 vCPU-hours."]}}